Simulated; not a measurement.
{"material": "amorphous SiO₂/largely crystalline HfO₂ with an oxide layer of 75% Ba and 25% Ta", "family": "dipole layers between amorphous silica and largely crystalline hafnia", "design": {"dopant": "Ta", "codopant": "Ba", "share": 75}, "added_cations_1e14_per_cm2": {"Ba": 5.44, "Ta": 1.81}, "method": "Learned potentials made this structure. NEP89 quenched the two films, and PET-MAD relaxed them, and then, with every mass set to 25 u, melted the middle of the stack at 5000 K, held it at 3200 K for 4.5 ps, cooled it to 1400 K in 9 ps and then to 100 K, and relaxed it. r²SCAN at 500 eV (PAW, Γ point, dipole correction) then relaxed it for up to 12 steps, towards 0.12 eV/Å. Atoms tagged 0 stayed where the potentials put them, and those tagged 2 moved as one body. The undoped stacks' and crystalline oxides' values were calculated beforehand in the DFT code, with the same PAW files. A threshold shift is the vacuum step of a blank, which is the same stack with a layer of HfO₂, less this stack's.", "check_against_measurements": "This method missed its check: for six elements, differences between mean shifts were 0.32 V off, where 0.25 was allowed and predicting no change gives 0.44. That supports a large change's direction, and not its size. The other quantities are unchecked. No measured shift was compared for Ba.", "limits": "There is no silicon channel, gate metal or fixed charge, and the layer was put at the interface by hand. The potentials have no explicit long-range electrostatics. PET-MAD's energies favour large dipoles more than r²SCAN's do, so it probably exaggerates differences between layers. The slab's free faces can set its gap. The melt's height is fixed by an assumed volume for each oxide, which the added thickness mostly repeats.", "note": "This is one small glass. Its step scatters from glass to glass by 0.6 to 1.2 V, depending on the layer, so only the mean of many is a prediction. A state's shares are as the DFT code divides it among the atoms, and another division would give other shares.", "zero_of_the_shifts": "The blank only adds HfO₂ to HfO₂, which should shift nothing, yet its vacuum step lies 0.26 ± 0.05 V from that of the stack with no layer, for an unknown cause. So the zero of these shifts is unsure by about that much, and those from the blank were mostly more negative than the measured ones.", "threshold_shift_of_all_cells_V": {"mean": -1.09, "standard_error": 0.079, "cells": 127, "mean_from_the_stack_with_no_layer": -0.825}, "r2SCAN": {"vacuum_step_hafnia_less_silica_eV": -0.798, "slab_gap_eV": 3.69, "highest_filled_state_shares": {"O": 0.95, "Si": 0.05, "Hf": 0.0, "Ba": 0.01, "Ta": 0.0}, "lowest_empty_state_shares": {"O": 0.43, "Si": 0.21, "Hf": 0.0, "Ba": 0.02, "Ta": 0.34}, "threshold_shift_V": -0.256, "largest_force_left_eV_per_angstrom": 0.089, "dopants": {"Ba": {"effective_coordination_number": 6.34, "oxygen_bond_angstrom": 2.792, "share_of_its_oxygens_on_Si": 0.59, "share_of_its_oxygens_on_Hf": 0.44}, "Ta": {"effective_coordination_number": 4.5, "oxygen_bond_angstrom": 1.915, "share_of_its_oxygens_on_Si": 0.4, "share_of_its_oxygens_on_Hf": 0.4}}, "Si_O_Si_bridges": 40, "oxygens_on_one_Si": 15, "O_O_bonds": 0}, "structure_from_the_learned_potentials": {"cell_angstrom": [10.5, 10.5, 30.0], "elements": "O Si O O O Si Si Si Si O O Si O O Si O O Si O O O Si O O O O O Si Si Si O O O O O Si O Si O Si O O O Si Si O O O Si Si O O Si O Si O O O O O O Si O O Si O O O O O O Si Hf O O Hf O Hf O Hf O O Hf O Hf O O O O O Hf Hf Hf O O Hf O O O Hf O Hf O Hf O O O O Hf Hf Hf Hf O Hf O O O Hf O O O O O Hf O Hf O O O O Hf O O O O Hf O O O O O Hf O O O Ba Ba O Ba O O Ba O O O Ta O O Ba Ba O Ta O", "tags": "0001011010000111101011011110001101000101110000011001111010000110010101112222112111222211111122212211222211112211122221122121221111122111212222111111111111111111111", "positions_angstrom": [[9.705, 2.914, 5.414], [5.353, 4.503, 6.825], [2.316, 9.972, 5.939], [6.412, 3.929, 10.868], [0.91, 6.389, 7.755], [1.162, 4.985, 16.452], [7.5, 0.134, 13.598], [0.956, 6.766, 6.156], [10.326, 8.179, 10.637], [6.154, 0.969, 8.021], [7.594, 1.298, 5.852], [10.492, 2.656, 8.565], [0.578, 3.699, 7.469], [6.275, 9.0, 9.543], [4.094, 1.994, 11.703], [1.146, 7.277, 10.063], [3.094, 1.006, 12.52], [9.18, 1.547, 6.191], [4.787, 1.273, 10.37], [6.654, 5.392, 6.446], [1.0, 4.61, 11.871], [2.26, 2.189, 15.952], [1.204, 1.643, 8.942], [3.818, 2.561, 15.697], [1.428, 6.026, 15.221], [5.263, 2.445, 12.709], [1.313, 3.508, 15.804], [7.882, 5.614, 7.451], [3.874, 9.891, 6.476], [2.011, 6.292, 8.94], [9.007, 3.9, 12.311], [6.375, 6.428, 10.047], [5.508, 2.968, 6.308], [3.446, 5.72, 12.08], [10.183, 0.298, 5.841], [0.75, 9.684, 6.404], [4.953, 0.424, 5.773], [7.297, 7.753, 9.496], [9.308, 1.839, 7.789], [2.537, 4.703, 11.284], [0.019, 9.772, 10.341], [3.188, 3.213, 11.246], [0.666, 5.363, 5.332], [6.073, 1.426, 6.455], [3.725, 6.947, 6.638], [9.153, 5.271, 6.607], [5.13, 4.514, 8.446], [2.352, 4.941, 9.678], [10.397, 3.441, 11.588], [10.303, 4.247, 6.148], [4.221, 5.457, 6.18], [10.049, 3.279, 10.005], [1.229, 10.478, 9.416], [8.753, 7.828, 10.304], [6.345, 4.86, 9.555], [3.804, 10.355, 8.04], [0.58, 2.132, 12.282], [2.442, 7.147, 5.702], [4.506, 8.368, 6.401], [0.769, 9.697, 8.038], [0.193, 8.203, 5.938], [10.348, 9.088, 13.443], [10.324, 7.912, 12.294], [7.91, 7.113, 8.102], [4.909, 0.551, 8.989], [1.714, 1.309, 14.658], [7.689, 4.542, 8.672], [2.577, 10.13, 10.166], [3.37, 6.848, 8.234], [6.236, 9.837, 13.05], [10.141, 5.11, 17.05], [1.54, 1.094, 13.07], [0.877, 6.467, 24.229], [0.869, 2.465, 22.661], [0.877, 4.99, 22.845], [4.375, 1.213, 24.241], [9.661, 1.106, 20.443], [2.713, 10.307, 18.38], [2.627, 5.317, 24.661], [2.476, 4.789, 19.375], [2.505, 1.123, 20.164], [7.285, 8.429, 18.68], [6.124, 3.876, 23.135], [6.127, 0.065, 24.668], [0.873, 1.21, 24.241], [7.873, 10.244, 22.847], [4.404, 3.895, 19.151], [2.611, 3.566, 21.042], [2.65, 8.911, 21.096], [5.934, 9.615, 16.969], [6.308, 4.941, 19.479], [4.349, 2.235, 20.415], [7.876, 6.466, 24.232], [4.372, 7.714, 22.654], [0.875, 10.245, 22.84], [9.68, 4.677, 19.081], [2.624, 2.507, 24.616], [7.87, 2.466, 22.656], [7.604, 0.884, 18.606], [0.809, 2.149, 20.604], [6.128, 7.756, 24.609], [7.874, 1.215, 24.24], [4.376, 10.241, 22.852], [2.625, 3.875, 23.14], [9.571, 3.652, 20.934], [4.563, 1.054, 18.623], [1.143, 9.12, 18.873], [5.86, 5.995, 17.83], [6.125, 9.128, 23.137], [9.624, 9.131, 23.126], [6.059, 10.183, 19.094], [2.325, 7.938, 15.363], [6.082, 1.114, 20.669], [4.376, 6.461, 24.236], [2.619, 7.759, 24.606], [9.618, 2.511, 24.617], [7.871, 7.716, 22.646], [0.995, 7.885, 20.397], [2.928, 6.505, 20.215], [9.626, 5.321, 24.659], [4.374, 4.99, 22.846], [7.808, 3.555, 18.841], [9.626, 7.762, 24.596], [4.346, 7.817, 20.592], [4.372, 2.462, 22.656], [2.624, 9.127, 23.132], [2.739, 9.409, 16.572], [0.872, 3.448, 19.038], [0.548, 6.026, 19.68], [6.15, 9.019, 20.962], [7.76, 7.697, 20.496], [9.626, 0.067, 24.657], [6.125, 5.315, 24.66], [9.598, 8.5, 20.895], [4.304, 8.914, 18.928], [7.904, 2.092, 20.392], [2.62, 0.064, 24.66], [8.215, 5.953, 19.659], [7.875, 4.994, 22.844], [0.877, 7.716, 22.643], [6.122, 2.507, 24.61], [9.623, 3.878, 23.14], [6.177, 3.595, 21.012], [7.441, 7.431, 15.831], [0.889, 10.162, 12.896], [4.534, 10.464, 14.799], [4.098, 8.395, 11.388], [7.823, 1.462, 12.628], [6.292, 2.396, 16.79], [6.892, 4.184, 14.036], [7.314, 0.752, 15.099], [9.199, 5.997, 14.388], [4.442, 7.306, 15.828], [8.871, 9.707, 13.678], [3.073, 8.502, 13.752], [7.129, 3.202, 12.512], [1.966, 1.359, 17.296], [2.395, 5.267, 17.448], [8.881, 9.743, 16.821], [4.181, 4.957, 14.452], [5.926, 6.486, 20.659], [5.972, 7.68, 16.882], [0.277, 8.45, 14.872]]}, "structure_after_r2SCAN": {"cell_angstrom": [10.5, 10.5, 30.0], "elements": "O Si O O O Si Si Si Si O O Si O O Si O O Si O O O Si O O O O O Si Si Si O O O O O Si O Si O Si O O O Si Si O O O Si Si O O Si O Si O O O O O O Si O O Si O O O O O O Si Hf O O Hf O Hf O Hf O O Hf O Hf O O O O O Hf Hf Hf O O Hf O O O Hf O Hf O Hf O O O O Hf Hf Hf Hf O Hf O O O Hf O O O O O Hf O Hf O O O O Hf O O O O Hf O O O O O Hf O O O Ba Ba O Ba O O Ba O O O Ta O O Ba Ba O Ta O", "tags": "0001011010000111101011011110001101000101110000011001111010000110010101112222112111222211111122212211222211112211122221122121221111122111212222111111111111111111111", "positions_angstrom": [[9.705, 2.914, 5.414], [5.353, 4.503, 6.825], [2.316, 9.972, 5.939], [6.391, 3.931, 10.872], [0.91, 6.389, 7.755], [1.081, 4.888, 16.249], [7.451, 0.037, 13.435], [0.956, 6.766, 6.156], [10.317, 8.174, 10.59], [6.154, 0.969, 8.021], [7.594, 1.298, 5.852], [10.492, 2.656, 8.565], [0.578, 3.699, 7.469], [6.25, 9.003, 9.498], [4.064, 1.973, 11.688], [1.148, 7.285, 10.033], [3.052, 0.979, 12.462], [9.18, 1.547, 6.191], [4.784, 1.29, 10.357], [6.654, 5.392, 6.446], [0.98, 4.584, 11.859], [2.152, 2.07, 15.856], [1.204, 1.643, 8.942], [3.712, 2.436, 15.62], [1.355, 5.921, 15.019], [5.239, 2.374, 12.71], [1.211, 3.389, 15.653], [7.882, 5.614, 7.451], [3.874, 9.891, 6.476], [2.011, 6.292, 8.94], [8.985, 3.839, 12.287], [6.372, 6.43, 10.038], [5.508, 2.968, 6.308], [3.423, 5.718, 12.086], [10.183, 0.298, 5.841], [0.75, 9.684, 6.404], [4.953, 0.424, 5.773], [7.281, 7.763, 9.478], [9.308, 1.839, 7.789], [2.52, 4.701, 11.288], [0.005, 9.769, 10.31], [3.187, 3.22, 11.258], [0.666, 5.363, 5.332], [6.073, 1.426, 6.455], [3.725, 6.947, 6.638], [9.153, 5.271, 6.607], [5.13, 4.514, 8.446], [2.346, 4.942, 9.68], [10.382, 3.418, 11.561], [10.303, 4.247, 6.148], [4.221, 5.457, 6.18], [10.034, 3.3, 9.977], [1.226, 10.481, 9.409], [8.734, 7.85, 10.277], [6.343, 4.857, 9.555], [3.804, 10.355, 8.04], [0.55, 2.084, 12.201], [2.442, 7.147, 5.702], [4.506, 8.368, 6.401], [0.769, 9.697, 8.038], [0.193, 8.203, 5.938], [10.314, 9.028, 13.354], [10.316, 7.844, 12.224], [7.91, 7.113, 8.102], [4.909, 0.551, 8.989], [1.623, 1.192, 14.569], [7.689, 4.542, 8.672], [2.574, 10.132, 10.151], [3.37, 6.848, 8.234], [6.189, 9.733, 12.889], [10.062, 5.033, 16.846], [1.491, 1.026, 12.981], [0.754, 6.263, 23.989], [0.745, 2.261, 22.421], [0.753, 4.786, 22.605], [4.251, 1.009, 24.001], [9.556, 0.934, 20.196], [2.601, 10.137, 18.214], [2.503, 5.113, 24.421], [2.362, 4.626, 19.154], [2.396, 0.948, 19.978], [7.155, 8.231, 18.442], [6.001, 3.672, 22.895], [6.003, -0.139, 24.427], [0.75, 1.006, 24.0], [7.749, 10.04, 22.606], [4.292, 3.739, 18.919], [2.495, 3.391, 20.803], [2.529, 8.743, 20.848], [5.854, 9.481, 16.764], [6.202, 4.774, 19.233], [4.241, 2.074, 20.183], [7.752, 6.262, 23.991], [4.248, 7.51, 22.413], [0.751, 10.041, 22.599], [9.571, 4.514, 18.856], [2.5, 2.303, 24.375], [7.747, 2.263, 22.415], [7.497, 0.714, 18.394], [0.693, 1.986, 20.361], [6.004, 7.552, 24.369], [7.751, 1.011, 23.999], [4.252, 10.037, 22.612], [2.501, 3.671, 22.899], [9.459, 3.468, 20.698], [4.448, 0.888, 18.415], [1.014, 8.928, 18.63], [5.837, 5.786, 17.53], [6.001, 8.924, 22.897], [9.5, 8.927, 22.885], [5.944, 10.024, 18.88], [2.282, 7.836, 15.191], [5.97, 0.942, 20.452], [4.252, 6.257, 23.996], [2.495, 7.555, 24.366], [9.494, 2.307, 24.377], [7.747, 7.512, 22.406], [0.875, 7.705, 20.165], [2.807, 6.347, 19.972], [9.502, 5.118, 24.419], [4.251, 4.786, 22.606], [7.714, 3.386, 18.606], [9.502, 7.558, 24.356], [4.222, 7.646, 20.358], [4.248, 2.259, 22.416], [2.5, 8.923, 22.891], [2.688, 9.306, 16.389], [0.76, 3.293, 18.798], [0.437, 5.843, 19.472], [6.032, 8.839, 20.727], [7.641, 7.515, 20.269], [9.503, -0.137, 24.417], [6.002, 5.111, 24.419], [9.476, 8.314, 20.658], [4.204, 8.744, 18.696], [7.798, 1.921, 20.164], [2.497, -0.139, 24.42], [8.108, 5.775, 19.462], [7.751, 4.79, 22.604], [0.754, 7.512, 22.402], [5.998, 2.304, 24.37], [9.5, 3.674, 22.9], [6.066, 3.419, 20.764], [7.38, 7.35, 15.597], [0.831, 10.106, 12.786], [4.482, 10.384, 14.678], [4.101, 8.327, 11.316], [7.786, 1.365, 12.471], [6.241, 2.285, 16.594], [6.884, 4.051, 14.026], [7.262, 0.659, 14.927], [9.151, 5.947, 14.236], [4.372, 7.195, 15.64], [8.822, 9.619, 13.544], [2.996, 8.494, 13.612], [7.11, 3.117, 12.477], [1.831, 1.224, 17.182], [2.322, 5.162, 17.239], [8.817, 9.637, 16.641], [4.153, 4.805, 14.448], [5.797, 6.315, 20.389], [5.932, 7.544, 16.682], [0.227, 8.4, 14.786]]}, "run_times": ["melt and quench of 2 cells with the learned potential PET-MAD, 64 runs (163 atoms): 2,052 to 5,131 s each on 4 vCPUs (AMD EPYC, Intel Xeon).", "r²SCAN relaxation, 128 runs (163 atoms): 124 to 1,197 s each on 16 vCPUs (AMD EPYC, Intel Xeon).", "HSE06 single point, 4 runs (163 atoms): 412 to 1,347 s each on 16 vCPUs (AMD EPYC, Intel Xeon)."]}